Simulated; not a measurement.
{"formula": "Sr2PtAlO6", "space_group": "R-3m", "property": "magnetocrystalline anisotropy and orbital moments", "method": {"name": "r²SCAN with spin–orbit coupling, by second variation with a local stand-in for r²SCAN's exchange–correlation kernel in the spins' response", "program": "dft", "known_error": "On 20 ferromagnetic metals in our tests, given their measured structures and orders, it had the measured easy direction for 15 and the anisotropy constant within a factor of two for 10, but another order can reverse its sign."}, "notes": ["These values belong to the calculated collinear order, which may well not be the real one, and another order would have others.", "The finest k-mesh has 1,568 points, with 138 empty bands and a smearing of 0.1 eV.", "An element's sites are numbered as they come in the structure.", "The remaining notes are on the crystal's structure and ground state.", "Without a U, r²SCAN can turn an insulating oxide or halide with moments into a metal.", "r²SCAN can give a metal moments that are too large, or that the real one lacks, and can choose the wrong order."], "caution": "The crystal's structure or ground state is in some doubt; see the notes after the results.", "values": {"anisotropy_constant_MJ_per_m3": null}, "structure": {"cell": {"a": 5.517, "c": 27.826}, "sites": [["Sr", "6c", 0, 0, 0.1271], ["Sr", "6c", 0, 0, 0.2854], ["Pt", "6c", 0, 0, 0.4097], ["Al", "3a", 0, 0, 0], ["Al", "3b", 0, 0, 0.5], ["O", "18h", 0.1559, 0.8441, 0.4571], ["O", "18h", 0.1606, 0.8394, 0.0385]], "relaxed_in": "r²SCAN", "starting_structure": "a calculated one from the Alexandria database"}, "ground_state": {"method": "r²SCAN", "program": "dft", "energy_above_hull_meV_per_atom": 41, "magnetic_order": "ferromagnetic", "kind_of_order_is_decided_in_this_method": false}, "notes_on_the_results": {"notes": ["None of the figures below is given as a value, since it is an oxide or a halide that comes out as a metal, which is often false and then spoils the anisotropy.", "Spin–orbit coupling is added to the collinear state by second variation. In r²SCAN the spin moments within atomic spheres are Pt 0.25, O2 0.16 μB. The net spin moment gives μ₀M = 0.09 T.", "The easy axis comes out as c. Spins at right angles to it, along a, cost 0.41 meV per magnetic atom more, so K = 0.54 MJ/m³, to within about 0.31 from the k-points and their smearing.", "Orbital moments within atomic spheres, in second variation, with the spins along c and then along a, and positive where parallel to the atom's spin: Pt 0.063 and 0.051; O1 0.007 and 0.004; O2 0.010 and 0.013 μB.", "The remaining notes are on the crystal's structure and ground state.", "The magnetic order is undecided, since the lowest states are too close to rank with confidence.", "The Pt ions lie on a symmetry axis and, by a rough count from the net moment, may have their d level partly filled. Uniform strains that split it led to no clearly lower state, but no run started from a Jahn–Teller distortion that alternates from ion to ion. So r²SCAN could have missed a gap that needs such a distortion, or an order of the orbitals or charges.", "The moments vanish in a run with spin–orbit coupling, so the magnetic order that is given may exist only without it."]}, "run_times": {"this_property": ["r²SCAN single point with force-theorem magnetic anisotropy, 2 runs (20 atoms, 196 k-points, spin-polarised): 35 s and 2.0 min (1,568-point k-mesh for the non-self-consistent bands) on 16 vCPUs (AMD EPYC).", "pymatgen, Ewald sums of magnetic dipoles: 2 s on 4 vCPUs (AMD EPYC).", "Together these used 41 vCPU-minutes."]}}